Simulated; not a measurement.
{"formula": "SrMg2ReN4", "space_group": "Pmn2_1", "property": "relaxed structure and formation energy", "method": {"name": "r²SCAN", "program": "dft", "known_error": "On compounds other than oxides and halides in our tests, it missed measured formation enthalpies by 0.06 eV per atom and volumes by 1.6% on average. Its competing phases and elements may have used any of our builds. Put on one zero, their energies agreed within 0.13 meV per atom in nine of ten, but about one magnetic run in fifty ended in another state."}, "notes": ["A learned potential took the relaxation's first steps, and DFT finished it. No distortion of lower symmetry was looked for, except any that an order of spins or orbitals brings, so the crystal may be unstable against one.", "The values with spin–orbit coupling rest on a further run, with no atom moved and the spins started along c. All the others leave it out.", "The hull is built from a list of measured and predicted phases of these elements, in the same method. Most of those were relaxed by a learned potential and then loosely by DFT, which in a few left the potential's cell as it was.", "In our tests the cohesive energies of 22 transition metals missed by 0.4 eV per atom on average, and a compound carries its elements' errors in proportion.", "A label such as N1 counts that element's sites, in the structure's order.", "The formation energy is relative to fcc Sr (ferromagnetic in r²SCAN, unlike the real metal; the moments lower that metal by about 8 meV per Sr atom), hcp Mg, hcp Re and N₂ molecules.", "Our list of phases has no other structure of this formula, so none was compared.", "Its gap is called direct or indirect in the zone of the magnetic cell, which is twice as large as the crystal's primitive cell and folds its bands.", "The magnetic orders were compared without spin–orbit coupling, which is strong on Re, and can change which is lowest.", "r²SCAN can choose the wrong magnetic order, or give one to a crystal that really has none."], "caution": "Some of these results are doubtful; see the notes after them.", "structure": {"cell": {"a": 7.465, "b": 5.711, "c": 5.504}, "sites": [["Sr", "2a", 0, 0.1881, 0], ["Mg", "4b", 0.247, 0.3232, 0.4857], ["Re", "2a", 0, 0.8019, 0.4757], ["N", "2a", 0, 0.1287, 0.5248], ["N", "2a", 0, 0.7629, 0.1401], ["N", "4b", 0.1986, 0.6605, 0.6145]], "relaxed_in": "r²SCAN", "before_relaxation": {"source": "a calculated one from the Alexandria database", "space_group": "Pmn2_1", "cell": {"a": 7.437, "b": 5.825, "c": 5.578}, "sites": [["Sr", "2a", 0, 0.1761, 0], ["Mg", "4b", 0.2465, 0.3287, 0.4862], ["Re", "2a", 0, 0.8046, 0.4766], ["N", "2a", 0, 0.128, 0.5255], ["N", "2a", 0, 0.7603, 0.144], ["N", "4b", 0.2003, 0.6629, 0.6155]]}}, "values": {"formation_energy_eV_per_atom": -0.807, "energy_above_hull_meV_per_atom": 59, "cohesive_energy_eV_per_atom": 4.8, "band_gap_eV": 0.29, "gap_is_direct": false, "least_direct_gap_eV": 0.3, "density_g_per_cm3": 5.36, "volume_Å3_per_atom": 14.67, "magnetic_order": "antiferromagnetic", "kind_of_order_is_decided_in_this_method": true, "net_moment_μB_per_formula_unit": 0.0, "formation_energy_with_spin_orbit_eV_per_atom": -0.8, "band_gap_with_spin_orbit_eV": 0.25, "dimensions_of_bonding": 3, "is_polar": true, "nearest_neighbours_Å": {"Re–N": 1.85, "Mg–N": 2.08, "Sr–N": 2.49}, "neighbours": {"Sr": "5 N at 2.49 to 2.91 Å [distorted SrN₅ trigonal bipyramid; 1 more N at 3.37 Å]", "Mg": "4 N (2 at 2.08, 1 at 2.13 and 1 at 2.16 Å) [MgN₄ tetrahedron, angles 103 to 127°]", "Re": "4 N (2 at 1.85, 1 at 1.86 and 1 at 1.89 Å) [ReN₄ tetrahedron, angles 105 to 112°]", "N1": "1 Re at 1.89 Å, 2 Mg at 2.16 Å and 2 Sr at 2.64 and 2.91 Å", "N2": "1 Re at 1.86 Å, 2 Mg at 2.13 Å and 1 Sr at 2.55 Å", "N3": "1 Re at 1.85 Å, 2 Mg at 2.08 Å and 1 Sr at 2.49 Å"}, "shortest_distances_of_other_pairs_Å": {"Mg–Re": 3.3, "Sr–Mg": 3.34, "Mg–Mg": 3.41, "Sr–Re": 3.42}, "lowest_mixture_of_other_formulas": [{"formula": "Mg4ReN5", "space_group": "P-1", "share_of_atoms": 0.568, "formation_energy_eV_per_atom": -0.832, "structure_is_from": "our own calculations"}, {"formula": "Sr3MgRe2N6", "space_group": "P-3m1", "share_of_atoms": 0.273, "formation_energy_eV_per_atom": -0.884, "structure_is_from": "Alexandria"}, {"formula": "Sr5Re2N7", "space_group": "P-1", "share_of_atoms": 0.159, "formation_energy_eV_per_atom": -0.956, "structure_is_by_analogy": true}], "energy_above_that_mixture_meV_per_atom": 59}, "notes_on_the_results": {"notes": ["Through its 5 N, Sr shares edges with 2 Mg and 1 Re, and corners with 2 Sr (Sr–N–Sr 166°), 6 Mg and 3 Re. Through its 4 N, Mg shares an edge with 1 Sr, and corners with 3 Sr, 4 Mg (Mg–N–Mg 110 to 125°) and 4 Re. Through its 4 N, Re shares an edge with 1 Sr, and corners with 3 Sr and 8 Mg.", "Spin–orbit coupling changes the gap by at most a third, and on average narrows the direct gaps by under a third of the least one, so the bands are taken not to be inverted by it.", "Calculated moments can open a gap as narrow as this crystal's in one that is really a metal, as r²SCAN's do in TaSe₂, though a real gap may also be wider."]}, "run_times": {"relaxation_and_ground_state": ["The learned potential PET-MAD, first guess at the structure, which DFT may not use (16 atoms): 11 s on 4 vCPUs (AMD EPYC).", "r²SCAN single point, 2 runs (16 atoms): 29 s (36 k-points, spin-polarised) and 40 s (200 k-points, light settings) on 4 vCPUs (Intel Xeon).", "r²SCAN single point, 18 runs (spin-polarised): from 11 s (16 atoms, 240 k-points, light settings) to 76 s (32 atoms, 200 k-points) on 16 vCPUs, summing to 10 min.", "r²SCAN relaxation, 2 runs (spin-polarised): 27 s (16 atoms, 160 k-points, 6 steps) and 2.4 min (32 atoms, 200 k-points, 5 steps) on 16 vCPUs (Intel Xeon).", "r²SCAN single point with band energies, 4 runs (32 atoms, spin-polarised): from 18 s (32 k-points, bands at 13 k-points) to 3.6 min (200 k-points, bands at 107 k-points) on 16 vCPUs, summing to 7.8 min.", "r²SCAN+SOC single point with band energies, 2 runs (32 atoms, 32 k-points): 96 s (bands at 13 k-points) and 2.5 min (with a search for the band edges over many further k-points) on 16 vCPUs (Intel Xeon).", "Together these used 6.7 vCPU-hours."]}}